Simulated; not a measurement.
{"formula": "Zr3Zn", "space_group": "Pm-3n", "property": "plasma frequency and Fermi velocity", "method": {"name": "r²SCAN", "program": "The DFT code and BoltzTraP2 26.3.1", "known_error": "In our tests on 28 metals, its plasma frequencies missed the measured ones by 13% in the median and were mostly too high, most of all in the magnets Fe and FeSn, at 1.7 and 2.6 times the measured."}, "notes": ["BoltzTraP2 interpolated the bands from 770 irreducible k-points. The sums over the Fermi surface are at 300 K, without spin–orbit coupling. The plasma frequency is Drude's, unscreened. All electrons are taken to have one mean free path λ, which isn't calculated. Correlations that make electrons heavier are left out."], "values": {"plasma_frequency_eV": 3.59, "rms_fermi_velocity_1e5_m_per_s": 3.1, "resistivity_times_mean_free_path_1e-16_ohm_m2": 14.4}, "structure": {"cell": {"a": 5.485}, "sites": [["Zr", "6c", 0.25, 0, 0.5], ["Zn", "2a", 0, 0, 0]], "relaxed_in": "r²SCAN", "starting_structure": "a calculated one from the Alexandria database"}, "ground_state": {"method": "r²SCAN", "program": "dft", "energy_above_hull_meV_per_atom": 37, "magnetic_order": "none"}, "notes_on_the_results": {"notes": ["On their own k-mesh, these sums have 1.06 states per eV and atom at the Fermi level."]}, "run_times": {"this_property": ["r²SCAN single point with band energies, 3 runs (8 atoms, 256 k-points): from 8 s (bands at 28 k-points) to 14 s (bands at 140 k-points) on 4 vCPUs (AMD EPYC), summing to 34 s.", "r²SCAN single point with band energies, 6 runs (8 atoms, 256 k-points): from 10 s (bands at 320 k-points) to 14 s (bands at 770 k-points) on 16 vCPUs (AMD EPYC), summing to 67 s.", "BoltzTraP2, band interpolation and Boltzmann transport, 5 runs (8 atoms): from 4 s (8 bands, 28 irreducible k-points) to 18 s (10 bands, 770 irreducible k-points) on 4 vCPUs (AMD EPYC), summing to 44 s.", "Together these used 23 vCPU-minutes."]}}